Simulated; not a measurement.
{"formula": "C6H9N5Pd", "space_group": "P-1", "property": "refractive index and optical absorption", "method": {"name": "r²SCAN+rVV10 by independent particles, moved to HSE06's gap, without excitons, local fields, phonons or spin–orbit coupling", "program": "dft", "known_error": "In our tests on three crystals of molecules or rare-gas atoms the refractive index was 6 to 9% too high, partly because their relaxed cells are denser than the measured ones."}, "notes": ["The onsets rest on HSE06's gap, which is too narrow in such crystals, and leave out excitons, which lower a real edge and so take back much of that error, or reverse it. In our two tests, that gap lay 0.3 and 0.4 eV above the measured edge of absorption.", "The remaining notes are on the crystal's structure and ground state.", "In a crystal of molecules, the gap in r²SCAN+rVV10 was typically 35 to 45% narrower than by G₀W₀ in our tests."], "values": {"refractive_index_at_long_wavelengths": 1.78, "electronic_permittivity": 3.16, "refractive_index_at_589_nm": 1.81, "refractive_index_at_589_nm_by_polarisation": {"at 6° from a": 1.6, "at 29° from b": 1.85, "at 15° from c": 1.96}, "birefringence_at_long_wavelengths": 0.34, "birefringence_at_589_nm": 0.365, "abbe_number": 35, "onset_of_direct_absorption_at_1_per_μm_eV": 5.22, "onset_above_band_gap_eV": 0.57, "onset_of_direct_absorption_at_10_per_μm_eV": 5.63, "direct_absorption_at_589_nm_per_μm": 0, "efficiency_of_an_ideal_solar_cell_0.5_μm_thick_by_direct_absorption_percent": 0.0}, "structure": {"cell": {"a": 6.67, "b": 7.234, "c": 8.708, "alpha": 81.45, "beta": 85.28, "gamma": 74.02}, "sites": [["Pd", "2i", 0.2414, 0.0328, 0.0521], ["C", "2i", 0.1409, 0.2304, 0.5582], ["C", "2i", 0.186, 0.28, 0.1328], ["C", "2i", 0.1937, 0.1039, 0.7087], ["C", "2i", 0.3067, 0.9006, 0.2608], ["C", "2i", 0.3089, 0.7588, 0.8152], ["C", "2i", 0.364, 0.5649, 0.7606], ["N", "2i", 0.15, 0.4317, 0.1749], ["N", "2i", 0.1622, 0.1733, 0.8388], ["N", "2i", 0.2789, 0.9111, 0.6983], ["N", "2i", 0.2926, 0.7812, 0.9603], ["N", "2i", 0.3389, 0.826, 0.3876], ["H", "2i", 0.0259, 0.3641, 0.5801], ["H", "2i", 0.0807, 0.1587, 0.4782], ["H", "2i", 0.08, 0.3161, 0.829], ["H", "2i", 0.2828, 0.2637, 0.5038], ["H", "2i", 0.257, 0.5614, 0.6736], ["H", "2i", 0.301, 0.6554, 0.0326], ["H", "2i", 0.3038, 0.8738, 0.5869], ["H", "2i", 0.3604, 0.4517, 0.8574], ["H", "2i", 0.5213, 0.5356, 0.7065]], "relaxed_in": "r²SCAN+rVV10", "starting_structure": "a measured one from the Crystallography Open Database"}, "ground_state": {"method": "r²SCAN+rVV10", "program": "dft", "energy_above_hull_meV_per_atom": 143, "magnetic_order": "none"}, "notes_on_the_results": {"notes": ["Every transition is moved up by 1.25 eV, which makes the least direct gap 4.66 eV, as in HSE06. That is also its band gap, to within 0.02 eV.", "The transition across r²SCAN+rVV10's least direct gap, at Γ, is forbidden or nearly so: its Kane energy 2|p|²/m is under 0.01 eV. The first transition at that point whose mean Kane energy is 1 eV or more lies 1.05 eV higher.", "Direct absorption that is under 1 per μm, but can still matter in a thick piece, begins at the least direct gap of 4.66 eV.", "Some polarisation reaches 1 per μm at 4.96 eV, and at 5.32 eV all of them do, a spread of 0.36 eV. The first polarisation lies at 32° from b and the last at 25° from c, 67° apart. In between, the strongest absorption falls back to 1.8 per μm, at 5.16 eV.", "Up to 12 eV, the mean ε₂, smoothed by 0.1 eV, has peaks of 1.9 at 5.7 eV, 2.8 at 6.3 eV, 6.0 at 7.4 eV and 2.8 at 9.3 eV.", "The remaining notes are on the crystal's structure and ground state.", "Its volume ends 5% smaller than in the measured structure from which it began. The calculation leaves out thermal and zero-point expansion."]}, "run_times": {"this_property": ["HSE06 single point with band energies (42 atoms, 18 k-points, bands at 6 k-points): 24 s on 16 vCPUs (AMD EPYC).", "r²SCAN+rVV10 single point with independent-particle optics (42 atoms, 48 k-points, 12-point k-mesh for the optics, 185 bands, k·p interpolation between the k-points): 42 s on 16 vCPUs (AMD EPYC).", "r²SCAN+rVV10 single point with independent-particle optics (42 atoms, 48 k-points, 1 k-point for the optics, 69 empty bands): 21 s on 16 vCPUs (AMD EPYC).", "Together these used 23 vCPU-minutes."]}}